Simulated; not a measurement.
{"material": "amorphous SiO₂/largely crystalline HfO₂ with an oxide layer of 50% La and 50% Pm", "family": "dipole layers between amorphous silica and largely crystalline hafnia", "design": {"dopant": "La", "codopant": "Pm", "share": 50}, "added_cations_1e14_per_cm2": {"La": 3.63, "Pm": 3.63}, "method": "Learned potentials made this structure. NEP89 quenched the two films, and PET-MAD relaxed them, and then, with every mass set to 25 u, melted the middle of the stack at 5000 K, held it at 3200 K for 4.5 ps, cooled it to 1400 K in 9 ps and then to 100 K, and relaxed it. r²SCAN in our DFT code at 500 eV (PAW, Γ point, dipole correction) then relaxed it for up to 12 steps, towards 0.12 eV/Å. Atoms tagged 0 stayed where the potentials put them, and those tagged 2 moved as one body. The undoped stacks' and crystalline oxides' values were calculated beforehand in our DFT code, with the same PAW files. A threshold shift is the vacuum step of a blank, which is the same stack with a layer of HfO₂, less this stack's. The learned potential is poor for open 4f shells, so it melted La in place of Pm, and only the DFT relaxation tells the two apart. There Pm is trivalent, with its 4f electrons held in the core, so their levels are left out of the gap.", "check_against_measurements": "This method missed its check: for six elements, differences between mean shifts were 0.32 V off, where 0.25 was allowed and predicting no change gives 0.44. That supports a large change's direction, and not its size. The other quantities are unchecked. No measured shift was compared for Pm.", "limits": "There is no silicon channel, gate metal or fixed charge, and the layer was put at the interface by hand. The potentials have no explicit long-range electrostatics. PET-MAD's energies favour large dipoles more than r²SCAN's do, so it probably exaggerates differences between layers. The slab's free faces can set its gap. The melt's height is fixed by an assumed volume for each oxide, which the added thickness mostly repeats.", "note": "This is one small glass. Its step scatters from glass to glass by 0.6 to 1.2 V, depending on the layer, so only the mean of many is a prediction. A state's shares are as our DFT code divides it among the atoms, and another division would give other shares.", "caution": "Some of these results are doubtful; see the notes after them.", "zero_of_the_shifts": "The blank only adds HfO₂ to HfO₂, which should shift nothing, yet its vacuum step lies 0.26 ± 0.05 V from that of the stack with no layer, for an unknown cause. So the zero of these shifts is unsure by about that much, and those from the blank were mostly more negative than the measured ones.", "threshold_shift_of_all_cells_V": {"mean": -0.675, "standard_error": 0.064, "cells": 128, "mean_from_the_stack_with_no_layer": -0.411}, "r2SCAN": {"vacuum_step_hafnia_less_silica_eV": -0.063, "slab_gap_eV": 4.073, "highest_filled_state_shares": {"O": 0.95, "Si": 0.0, "Hf": 0.05, "La": 0.0, "Pm": 0.0}, "lowest_empty_state_shares": {"O": 0.61, "Si": 0.35, "Hf": 0.0, "La": 0.03, "Pm": 0.01}, "threshold_shift_V": -1.556, "largest_force_left_eV_per_angstrom": 0.103, "dopants": {"La": {"effective_coordination_number": 5.06, "oxygen_bond_angstrom": 2.428, "share_of_its_oxygens_on_Si": 0.67, "share_of_its_oxygens_on_Hf": 0.33}, "Pm": {"effective_coordination_number": 5.9, "oxygen_bond_angstrom": 2.413, "share_of_its_oxygens_on_Si": 0.52, "share_of_its_oxygens_on_Hf": 0.52}}, "Si_O_Si_bridges": 40, "oxygens_on_one_Si": 16, "O_O_bonds": 0}, "structure_from_the_learned_potentials": {"cell_angstrom": [10.5, 10.5, 30.0], "elements": "O O O O O O Si Si O Si Si O Si Si O O O Si O O O O O Si O Si O O O O O O Si O O Si Si Si O Si O O O O Si O O O Si O O Si Si Si O Si O O O Si O Si O O O Si O O O Si O O O Hf O Hf O O Hf O O O O O Hf Hf O O O O O O Hf O Hf O O O O Hf O O O O O O Hf Hf Hf Hf O O Hf O O O Hf Hf O O O Hf O O O Hf Hf Hf O Hf O O O Hf Hf O O Hf O O O O O Hf O O La La O O La O O Pm La Pm Pm O O O O O Pm O", "tags": "01001011010111000000111110000110010111011001010100001110001000111111111121122112221212221211211211112221111212112222212221212222212112111211211111111111111111111111", "positions_angstrom": [[6.141, 8.973, 7.586], [10.216, 3.429, 11.749], [9.391, 1.949, 9.345], [10.166, 5.298, 6.539], [1.032, 7.757, 10.11], [6.963, 2.756, 8.698], [8.344, 3.178, 9.412], [7.152, 3.043, 14.605], [1.742, 6.793, 5.767], [4.29, 8.748, 10.8], [8.683, 5.002, 7.146], [8.667, 0.462, 11.396], [8.717, 3.678, 12.226], [1.553, 5.682, 17.117], [5.403, 3.307, 6.74], [3.148, 7.397, 7.944], [1.824, 9.548, 8.269], [3.17, 6.574, 6.54], [3.683, 3.306, 8.718], [4.172, 9.455, 9.335], [5.677, 9.169, 11.607], [10.397, 8.605, 15.035], [9.188, 7.08, 11.082], [3.676, 3.27, 10.349], [4.373, 7.143, 10.554], [0.199, 6.823, 6.29], [8.494, 9.266, 6.862], [4.538, 7.1, 5.811], [6.724, 8.22, 5.29], [1.474, 0.779, 12.406], [1.569, 3.9, 13.51], [7.877, 6.436, 6.924], [0.592, 8.653, 8.856], [2.171, 3.531, 10.886], [10.077, 9.801, 9.339], [9.032, 0.411, 9.842], [0.292, 7.138, 11.387], [6.229, 8.75, 13.148], [7.638, 0.006, 9.1], [7.87, 6.505, 11.824], [2.583, 6.916, 17.028], [3.407, 5.007, 6.791], [8.854, 4.558, 8.719], [0.923, 5.71, 11.696], [5.357, 8.448, 6.229], [7.314, 7.554, 12.913], [4.016, 9.436, 6.571], [4.034, 0.728, 13.523], [8.147, 7.855, 6.08], [7.968, 3.675, 6.46], [6.979, 1.038, 6.752], [7.304, 10.127, 7.573], [2.739, 10.442, 12.915], [5.242, 5.813, 10.196], [6.922, 1.848, 15.664], [4.506, 4.257, 7.707], [0.11, 7.644, 7.692], [5.345, 5.358, 8.62], [5.072, 8.291, 14.176], [3.329, 9.028, 8.019], [9.567, 7.525, 5.312], [6.842, 2.643, 7.088], [7.784, 3.293, 10.958], [2.194, 6.977, 14.399], [3.144, 9.283, 11.793], [1.179, 8.166, 14.146], [4.333, 1.943, 10.914], [8.901, 5.475, 18.685], [6.748, 6.1, 10.742], [1.173, 4.137, 11.983], [0.492, 8.144, 12.638], [2.065, 9.575, 14.192], [10.372, 3.545, 24.708], [3.743, 8.395, 18.268], [10.489, 7.484, 20.613], [10.37, 10.235, 23.183], [5.12, 9.117, 22.895], [6.873, 5.378, 20.933], [5.159, 4.433, 20.464], [5.12, 6.395, 22.696], [5.121, 3.865, 22.886], [6.868, 3.546, 24.705], [3.342, 0.034, 21.119], [8.62, 9.12, 22.89], [5.08, 0.864, 20.42], [6.87, 4.984, 23.176], [10.373, 6.351, 24.648], [10.368, 1.102, 24.659], [6.144, 1.031, 18.406], [1.619, 9.115, 22.891], [8.389, 3.016, 19.709], [5.036, 7.574, 17.015], [1.619, 7.643, 24.28], [5.134, 9.378, 19.339], [3.213, 3.116, 17.91], [8.621, 3.87, 22.894], [8.226, 8.071, 19.426], [6.892, 10.117, 13.676], [10.372, 8.596, 17.649], [8.682, 6.315, 20.45], [5.128, 1.144, 22.699], [8.62, 6.398, 22.693], [3.367, 8.791, 24.71], [3.527, 2.074, 19.673], [9.488, 3.105, 17.366], [10.354, 10.438, 21.121], [4.018, 6.956, 15.382], [1.62, 2.396, 24.284], [7.078, 9.712, 18.777], [5.12, 7.644, 24.282], [10.322, 5.032, 20.959], [5.923, 2.693, 20.582], [10.372, 4.982, 23.176], [3.371, 6.349, 24.652], [1.625, 6.392, 22.694], [10.368, 8.792, 24.707], [3.37, 10.229, 23.182], [10.226, 9.128, 19.551], [6.87, 6.352, 24.651], [6.871, 8.793, 24.708], [8.621, 1.15, 22.699], [1.754, 1.163, 20.355], [1.622, 3.863, 22.89], [6.996, 0.098, 20.948], [3.372, 3.543, 24.707], [3.371, 4.981, 23.177], [8.619, 7.648, 24.278], [5.122, 2.398, 24.281], [3.373, 1.101, 24.651], [8.772, 1.352, 20.67], [1.616, 1.143, 22.701], [3.932, 2.112, 16.421], [3.276, 4.962, 21.04], [6.87, 10.236, 23.183], [10.249, 3.714, 19.117], [1.43, 10.182, 19.066], [7.743, 4.267, 15.455], [8.621, 2.397, 24.285], [5.953, 3.03, 13.521], [2.212, 4.307, 16.472], [6.875, 1.103, 24.659], [4.598, 5.212, 14.984], [7.256, 9.258, 16.888], [1.656, 6.219, 20.582], [4.815, 4.303, 18.507], [0.137, 1.354, 15.149], [9.982, 0.172, 13.35], [3.674, 3.281, 14.346], [2.71, 7.581, 19.764], [0.111, 2.369, 20.636], [8.821, 7.324, 16.774], [4.548, 4.556, 10.94], [8.383, 5.192, 12.656], [7.124, 3.136, 17.783], [6.164, 1.225, 11.918], [1.096, 10.425, 16.692], [5.411, 0.008, 15.86], [8.46, 2.678, 13.503], [1.358, 5.218, 18.713], [1.374, 2.394, 18.441], [3.319, 9.781, 16.915], [0.132, 5.84, 16.381], [10.268, 3.628, 15.369], [8.896, 0.191, 19.004]]}, "structure_after_r2SCAN": {"cell_angstrom": [10.5, 10.5, 30.0], "elements": "O O O O O O Si Si O Si Si O Si Si O O O Si O O O O O Si O Si O O O O O O Si O O Si Si Si O Si O O O O Si O O O Si O O Si Si Si O Si O O O Si O Si O O O Si O O O Si O O O Hf O Hf O O Hf O O O O O Hf Hf O O O O O O Hf O Hf O O O O Hf O O O O O O Hf Hf Hf Hf O O Hf O O O Hf Hf O O O Hf O O O Hf Hf Hf O Hf O O O Hf Hf O O Hf O O O O O Hf O O La La O O La O O Pm La Pm Pm O O O O O Pm O", "tags": "01001011010111000000111110000110010111011001010100001110001000111111111121122112221212221211211211112221111212112222212221212222212112111211211111111111111111111111", "positions_angstrom": [[6.141, 8.973, 7.586], [10.269, 3.437, 11.675], [9.391, 1.949, 9.345], [10.166, 5.298, 6.539], [1.071, 7.73, 10.072], [6.963, 2.756, 8.698], [8.344, 3.176, 9.426], [7.288, 2.948, 14.653], [1.742, 6.793, 5.767], [4.356, 8.708, 10.78], [8.683, 5.002, 7.146], [8.719, 0.433, 11.414], [8.795, 3.634, 12.243], [1.702, 5.368, 17.034], [5.403, 3.307, 6.74], [3.148, 7.397, 7.944], [1.824, 9.548, 8.269], [3.17, 6.574, 6.54], [3.683, 3.306, 8.718], [4.172, 9.455, 9.335], [5.74, 9.114, 11.602], [10.606, 8.488, 15.009], [9.289, 6.925, 11.036], [3.764, 3.209, 10.351], [4.433, 7.109, 10.531], [0.199, 6.823, 6.29], [8.494, 9.266, 6.862], [4.538, 7.1, 5.811], [6.724, 8.22, 5.29], [1.571, 0.737, 12.388], [1.542, 3.796, 13.555], [7.877, 6.436, 6.924], [0.592, 8.653, 8.856], [2.291, 3.402, 10.99], [10.077, 9.801, 9.339], [9.038, 0.412, 9.852], [0.389, 7.035, 11.344], [6.317, 8.689, 13.14], [7.638, 0.006, 9.1], [7.952, 6.436, 11.807], [2.708, 6.616, 16.934], [3.407, 5.007, 6.791], [8.854, 4.558, 8.719], [1.1, 5.643, 11.65], [5.357, 8.448, 6.229], [7.449, 7.548, 12.858], [4.016, 9.436, 6.571], [4.143, 0.658, 13.448], [8.147, 7.855, 6.08], [7.968, 3.675, 6.46], [6.979, 1.038, 6.752], [7.304, 10.127, 7.573], [2.836, 10.383, 12.87], [5.296, 5.774, 10.206], [7.09, 1.707, 15.662], [4.506, 4.257, 7.707], [0.11, 7.644, 7.692], [5.345, 5.358, 8.62], [5.217, 8.183, 14.2], [3.329, 9.028, 8.019], [9.567, 7.525, 5.312], [6.842, 2.643, 7.088], [7.826, 3.263, 10.988], [2.381, 6.889, 14.296], [3.198, 9.216, 11.759], [1.342, 8.048, 14.062], [4.473, 1.879, 10.833], [9.019, 5.159, 18.608], [6.808, 6.051, 10.737], [1.244, 4.063, 12.008], [0.575, 8.044, 12.594], [2.177, 9.491, 14.126], [10.553, 3.208, 24.623], [3.943, 8.066, 18.206], [10.652, 7.163, 20.508], [10.551, 9.898, 23.098], [5.302, 8.78, 22.81], [7.061, 5.031, 20.856], [5.36, 4.073, 20.413], [5.301, 6.058, 22.611], [5.302, 3.528, 22.801], [7.05, 3.209, 24.62], [3.502, -0.296, 21.032], [8.801, 8.783, 22.805], [5.257, 0.514, 20.364], [7.052, 4.647, 23.091], [10.554, 6.014, 24.563], [10.549, 0.765, 24.574], [6.345, 0.719, 18.248], [1.801, 8.778, 22.806], [8.564, 2.673, 19.659], [5.214, 7.099, 17.068], [1.801, 7.306, 24.194], [5.311, 9.088, 19.254], [3.437, 2.791, 17.859], [8.802, 3.533, 22.809], [8.4, 7.737, 19.296], [6.942, 10.062, 13.697], [10.572, 8.233, 17.548], [8.853, 6.008, 20.378], [5.309, 0.807, 22.614], [8.802, 6.06, 22.608], [3.549, 8.454, 24.625], [3.746, 1.711, 19.574], [9.649, 2.789, 17.35], [10.557, 10.094, 21.025], [4.174, 6.792, 15.357], [1.802, 2.059, 24.199], [7.259, 9.4, 18.669], [5.301, 7.307, 24.197], [10.489, 4.714, 20.874], [6.127, 2.334, 20.511], [10.554, 4.645, 23.091], [3.552, 6.011, 24.567], [1.806, 6.055, 22.609], [10.55, 8.455, 24.622], [3.552, 9.892, 23.096], [10.433, 8.809, 19.429], [7.051, 6.015, 24.566], [7.052, 8.456, 24.623], [8.803, 0.813, 22.614], [1.928, 0.851, 20.265], [1.804, 3.526, 22.805], [7.18, -0.251, 20.854], [3.553, 3.206, 24.622], [3.553, 4.644, 23.092], [8.801, 7.31, 24.193], [5.303, 2.061, 24.196], [3.554, 0.764, 24.566], [8.95, 1.002, 20.593], [1.798, 0.806, 22.616], [4.09, 1.785, 16.342], [3.458, 4.636, 20.931], [7.052, 9.898, 23.098], [10.426, 3.385, 19.086], [1.598, 9.92, 18.902], [7.904, 4.134, 15.549], [8.802, 2.06, 24.2], [6.093, 2.938, 13.571], [2.368, 3.973, 16.431], [7.056, 0.766, 24.574], [4.655, 5.056, 14.825], [7.36, 8.948, 16.778], [1.832, 5.908, 20.498], [5.093, 3.904, 18.431], [0.38, 1.121, 15.203], [10.123, 0.064, 13.388], [3.708, 3.1, 14.339], [2.851, 7.29, 19.677], [0.271, 2.03, 20.596], [8.916, 6.917, 16.811], [4.62, 4.505, 10.935], [8.418, 5.136, 12.688], [7.334, 2.829, 17.778], [6.254, 1.174, 11.954], [1.315, 9.994, 16.567], [5.632, -0.134, 15.872], [8.631, 2.641, 13.548], [1.466, 4.965, 18.629], [1.588, 2.177, 18.473], [3.553, 9.356, 16.726], [0.288, 5.502, 16.266], [10.363, 3.342, 15.386], [9.078, -0.155, 18.917]]}, "notes_on_the_results": {"known_limit": "Where our DFT code holds a lanthanide's 4f shell in the core, it uses pslibrary's PAW files with an added f projector. That projector was set by agreement with VASP, so a repeat in VASP isn't wholly independent. "}, "run_times": ["melt and quench of 2 cells with the learned potential PET-MAD, 64 runs (164 atoms): 2,078 to 4,706 s each on 4 vCPUs (AMD EPYC, Intel Xeon).", "r²SCAN relaxation in our DFT code, 128 runs (164 atoms): 149 to 1,070 s each on 16 vCPUs (AMD EPYC, Intel Xeon).", "HSE06 single point in our DFT code, 4 runs (164 atoms): 526 to 915 s each on 16 vCPUs (AMD EPYC, Intel Xeon)."]}